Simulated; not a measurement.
{"formula": "CuGeTeO6", "space_group": "C2/c", "property": "altermagnetism and spin splitting", "method": {"name": "r²SCAN+U (U = 3 eV on Cu)", "program": "dft", "known_error": "Its classing of a given order agreed with a second analysis for all 137 antiferromagnets in our tests, and r²SCAN overstated the largest splitting by 40% in the one metal that we set against photoemission (Yang et al., arXiv:2405.12575)."}, "notes": ["These values belong to the calculated collinear order, which may well not be the real one, and another order would have others.", "In the calculated order, spins are opposed in all of the Cu–Cu pairs at 4.51 Å and in none at 4.96 Å. The real crystal's pattern can be another.", "The remaining notes are on the crystal's structure and ground state.", "In our tests on ten oxides and oxychlorides of divalent Cu, the gap in r²SCAN with a U missed measured ones by 0.4 eV on average, and was from 1.0 too narrow to 0.4 too wide.", "r²SCAN+U can choose the wrong magnetic order, or give one to a crystal that really has none.", "With a U, an order of the d orbitals can distort a crystal far more than it really does."], "caution": "Some of these results are doubtful; see the notes after them.", "values": {"is_altermagnet": true, "largest_spin_moment_within_a_sphere_μB": 0.77, "wave_type": "d", "mean_splitting_in_the_top_1_eV_of_filled_states_eV": 0.034, "mean_splitting_in_the_bottom_1_eV_of_empty_states_eV": 0.07, "largest_splitting_in_those_filled_states_eV": 0.234, "is_clearly_below_other_sorts_of_order": false, "best_other_order_less_best_altermagnet_meV_per_magnetic_atom": -0.1}, "structure": {"cell": {"a": 4.962, "b": 8.68, "c": 9.024, "beta": 90.41}, "sites": [["Cu", "4a", 0, 0, 0], ["Ge", "4e", 0, 0.3103, 0.25], ["Te", "4e", 0, 0.6422, 0.25], ["O", "8f", 0.143, 0.4754, 0.1348], ["O", "8f", 0.1711, 0.1557, 0.1308], ["O", "8f", 0.1848, 0.2042, 0.6384]], "relaxed_in": "r²SCAN+U (U = 3 eV on Cu)", "starting_structure": "a calculated one from the Alexandria database"}, "ground_state": {"method": "r²SCAN+U", "program": "dft", "energy_above_hull_meV_per_atom": 31, "magnetic_order": "antiferromagnetic"}, "notes_on_the_results": {"notes": ["It is an altermagnet, of d-wave type. No translation or inversion takes one spin's atoms to the other's, but a twofold rotation does. So the two spins' bands are split, with a sign that changes across two surfaces through Γ. Of the orders that were searched, the best that isn't an altermagnet lies within 0.5 meV per Cu of it, which is too close to rank. That compares the best order of each sort on the structure and k-points of the search's rougher runs, and so leaves out what each gains by relaxing. An order that alternates from cell to cell is no altermagnet. For each of the 5 distinct ways to double the cell, the one that is most like this order was also run, with no atom moved from this order's own relaxed structure. The lowest of those, which alternates across the (010) planes, lies within 0.5 meV per Cu of it, which is too close to rank. The energy that is given for the best other order counts the lowest of the doubled cells too.", "The splittings leave out spin–orbit coupling, and are between each band and the same band of the other spin at its k-point. A mean splitting is over a mesh of 1,009 k-points that is skewed to keep off the planes where symmetry allows no splitting. The largest splitting found in the top 1 eV of the filled states is 0.23 eV, between −1.20 and −0.96 eV from the valence top, at a point near k = (0.14, 0.75, −0.39). Bands are paired in order of energy, which understates a splitting where they cross. Here k is in the reciprocal axes of the conventional cell.", "Its class and wave type belong to the distorted crystal, and can be others in space group P-31c, with which the relaxation began.", "The remaining notes are on the crystal's structure and ground state.", "The crystal's relaxation began in space group P-31c with 18 atoms in the primitive cell, and didn't keep that symmetry."]}, "run_times": {"this_property": ["r²SCAN+U single point with band energies (18 atoms, 240 k-points, bands at 504 k-points, spin-polarised): 62 s on 16 vCPUs (AMD EPYC).", "r²SCAN+U single point, 6 runs (spin-polarised): from 27 s (18 atoms, 144 k-points) to 66 s (36 atoms, 72 k-points) on 16 vCPUs (AMD EPYC), summing to 4.4 min.", "Together these used 86 vCPU-minutes."]}}